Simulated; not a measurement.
{"molecule": "GeH2(NMe2)2", "what": "The cross section and rate for the ionisation of bis(dimethylamino)germane by electrons, with its polarisability, in the gas", "formula": "C4H14GeN2", "ligands": {"NMe2": "dimethylamido"}, "about": "Each species is calculated as one molecule in vacuum, in its lowest form found. Molecules are chosen to fill series, and some have never been made.", "series": ["The ions of MH2(NMe2)2, in the gas", "The ions of GeH2X2, in the gas", "The ions of GeHₙ(NMe2)2, in the gas", "The ions of GeH₄₋ₙ(NMe2)ₙ, in the gas", "The ions of GeH2(NMe2)ₙ, in the gas"], "method": {"structure": "The lowest form found of the neutral, a singlet, from starts that the learned potential OrbMol-v2 proposed. It was relaxed in ωB97X-D3(BJ), in PySCF.", "cross_section": "The binary-encounter-Bethe (BEB) model of Kim and Rudd (Phys. Rev. A 50, 3954), a formula with no fitted constant, on the binding and kinetic energies of Hartree–Fock orbitals from PySCF 2.15.1. Those are in def2-TZVP. The level with the largest share (73%) of the orbital that ωB97X-D3(BJ)'s ion lacks is moved to ωB97M-V's vertical ionisation energy, as is any that lies above that, and the others keep Hartree–Fock's energies, which are often too deep. The rates depend strongly on those levels, so they're rougher than the peak. It's the total over all the ions that a collision gives, but leaves out excitation followed by autoionisation. Orbitals of like energies are listed together. Atoms beyond Ne have that basis uncontracted, and SBKJC core potentials, after Huo and Kim (Chem. Phys. Lett. 319, 576). Ionisation from those cores is left out.", "on_G₀W₀'s_levels": "The same sum, on ωB97X-D3(BJ)'s orbitals in that basis, with their binding energies from PySCF's G₀W₀ (density-fitted, by analytic continuation), and with no level moved. Each estimates a band of the photoelectron spectrum, without spin–orbit coupling, though beyond about 20 eV a real band often breaks up into satellites. Levels that DFT puts deeper than 40 eV only keep DFT's energies, and are marked so. A level's make-up is Löwdin's, in the free atoms' orbitals.", "dipole_and_polarisability": "ωB97M-V without its VV10 term, in PySCF, with all electrons in x2c-TZVPPall and diffuse functions. The polarisability is the electronic part alone, from the dipole in small static fields."}, "checks_against_measurements": ["On 13 measured peak cross sections of main-group molecules (etchants, CO2 and halides of Si, Ga, Ge and Sn), BEB on Hartree–Fock's levels is off by a mean of 1.54 Å² (20.6%), and it misses the limits that were set beforehand (20% in values, 50% in their differences, and 85% of those with the right sign). Its mean signed error is -9.8%, and its largest is 3.71 Å². Its differences between related molecules are 38% off, and 10 of the 11 that are clearly not zero have the right sign. On those 13, BEB on G₀W₀'s levels is off by 22.7%, and misses the limits too. On 7 more (alcohols, oxides of nitrogen and C2H2), which are too few to judge, the two are off by 12.5% and 20.6%, or 16.1% and 19.5% with a rough value for SiMe4.", "The rates, and the cross sections away from the peak, aren't checked.", "On 240 measured photoelectron bands up to 20 eV, of 50 small closed-shell molecules with no metal (matched in order), G₀W₀ is off by a mean of 0.24 eV (1.6%) and at most 1.0 eV, which passes the limit of 3% that was set beforehand. On 58 measured first bands of closed shells, many with heavy atoms, G₀W₀ is off by a mean of 0.15 eV (1.3%) and at most 0.5 eV, which passes the limit of 3% that was set beforehand. Radicals' aren't checked.", "On 16 measured polarisabilities (of hydrides, halides, three metallocenes and OsO4), ωB97M-V is off by a mean of 0.31 Å³ (3.6%), which passes the limit of 6% that was set beforehand, as do its trends. It had no case like this one, so this counts as unchecked."], "vertical_ionisation_energy_eV": {"ωB97M-V": 8.11, "PBE0-D3(BJ)": 7.7, "r²SCAN-D4": 7.44, "B2GP-PLYP-D3(BJ)": 8.1, "CCSD(T)": 8.16}, "Hartree–Fock_orbitals_[binding_eV,kinetic_eV,electrons]": [[9.3, 41.1, 2, "moved to the ionisation energy"], [9.6, 39.6, 2], [12.3, 30.5, 2], [12.8, 24.5, 2], [12.8, 30.9, 2], [13.8, 33.6, 4], [14.5, 27.2, 4], [15.6, 24.5, 2], [16.2, 32.2, 4], [16.8, 26.8, 4], [17.1, 27.3, 2], [19.4, 25.1, 2], [22.4, 38.7, 2], [23.3, 32.4, 2], [25.7, 36.8, 4], [32.2, 45.9, 4], [306.0, 436.0, 8], [422.7, 601.9, 4]], "BEB_cross_section_Å²": {"10 eV": 0.41, "12 eV": 1.04, "15 eV": 2.6, "20 eV": 6.69, "30 eV": 13.0, "50 eV": 18.3, "70 eV": 19.4, "100 eV": 18.9, "200 eV": 14.9, "500 eV": 8.68, "1000 eV": 5.24}, "its_peak": {"eV": 74, "Å²": 19.4}, "BEB_rate_coefficient_for_Maxwellian_electrons_m³_per_s": {"kT = 2 eV": {"value": 6e-16, "with_the_methods'_highest_and_lowest_ionisation_energies": [5.9e-16, 8.1e-16]}, "kT = 3 eV": {"value": 4.1e-15, "with_the_methods'_highest_and_lowest_ionisation_energies": [4.1e-15, 4.9e-15]}, "kT = 5 eV": {"value": 2.5e-14, "with_the_methods'_highest_and_lowest_ionisation_energies": [2.5e-14, 2.8e-14]}, "kT = 10 eV": {"value": 1.3e-13, "with_the_methods'_highest_and_lowest_ionisation_energies": [1.3e-13, 1.4e-13]}}, "on_G₀W₀'s_levels": {"G₀W₀_levels_[binding_eV,kinetic_eV,electrons,make-up]": [[8.4, 42.3, 2, "72% N 2p, 22% H 1s"], [8.6, 40.6, 2, "65% N 2p, 25% H 1s"], [11.6, 33.9, 2, "33% N 2p, 29% H 1s"], [12.1, 22.5, 2, "46% H 1s, 28% Ge 4p"], [12.1, 31.5, 2, "31% H 1s, 27% N 2p"], [13.0, 33.9, 4, "52% C 2p, 32% H 1s"], [13.8, 27.8, 4, "58% C 2p, 38% H 1s"], [14.7, 25.6, 2, "42% C 2p, 35% H 1s"], [15.1, 32.4, 4, "50% C 2p, 24% N 2p"], [15.5, 27.2, 4, "46% C 2p, 24% H 1s"], [15.8, 28.1, 2, "45% C 2p, 25% N 2p"], [17.8, 27.5, 2, "30% H 1s, 22% C 2p"], [20.0, 39.8, 2, "32% H 1s, 23% C 2s"], [20.8, 30.8, 2, "25% H 1s, 21% C 2s"], [22.8, 37.9, 4, "48% C 2s, 31% H 1s"], [27.5, 46.5, 4, "44% N 2s, 24% C 2s"], [280.0, 435.5, 8, "99% C 1s", "DFT's"], [391.6, 601.4, 4, "100% N 1s", "DFT's"]], "BEB_cross_section_Å²": {"10 eV": 0.513, "12 eV": 1.21, "15 eV": 3.3, "20 eV": 8.16, "30 eV": 15.2, "50 eV": 20.6, "70 eV": 21.6, "100 eV": 20.9, "200 eV": 16.3, "500 eV": 9.45, "1000 eV": 5.69}, "its_peak": {"eV": 71, "Å²": 21.6}, "BEB_rate_coefficient_for_Maxwellian_electrons_m³_per_s": {"kT = 2 eV": 7.3e-16, "kT = 3 eV": 5.1e-15, "kT = 5 eV": 3.1e-14, "kT = 10 eV": 1.5e-13}, "agreement": "Its first level, at 8.36 eV, is 3% above ωB97M-V's vertical ionisation energy. Its peak is 11% above that on Hartree–Fock's levels, and its rate at kT = 3 eV is 23% above theirs."}, "in_ωB97M-V": {"dipole_moment_D": 0.1, "mean_polarisability_Å³": 15.2}, "atoms_in_ωB97X-D3(BJ)_Å": "Ge 0.000 0.000 0.000; H -1.413 0.505 -0.378; H 0.943 1.191 0.294; C 0.180 -0.421 2.791; N 0.075 -1.055 1.492; C -0.739 -2.256 1.499; H -0.802 -0.117 3.211; H 0.647 -1.112 3.518; H 0.816 0.476 2.731; H -0.772 -2.693 0.489; H -1.782 -2.070 1.831; H -0.304 -3.011 2.179; C 1.829 -1.687 -1.302; N 0.515 -1.075 -1.387; C 0.135 -0.708 -2.736; H 1.859 -2.617 -1.899; H 2.638 -1.025 -1.675; H 2.053 -1.950 -0.257; H 0.833 0.016 -3.205; H 0.106 -1.603 -3.384; H -0.872 -0.261 -2.743", "run_times": ["ωB97X-D3(BJ) relaxations of a neutral species, with its vibrations, and its single points in four functionals and with spin–orbit coupling, and its ions at that structure, its Hartree–Fock orbitals and its dipole in small fields, in PySCF (21 atoms): 1,040 s on 8 vCPUs (AMD EPYC).", "ωB97X-D3(BJ) single points of a neutral and its cation, with the neutral's Hartree–Fock orbitals and G0W0 levels, in PySCF (21 atoms): 247 s on 8 vCPUs (AMD EPYC)."]}